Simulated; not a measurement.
{"film": "amorphous In–Ga–Zn oxide (In:Ga:Zn = 1:3:2)", "defect": "an oxygen vacancy", "method": "Plane-wave PAW DFT in VASP 6.6.1, with the potentials In_d, Ga_d_GW, Zn, O and H, at 450 eV, in a periodic amorphous cell of about 72 metal atoms, made self-consistent at the one k-point (¼, ¼, ¼). Each run begins with a rough one in PBEsol, which in a charged cell gives a BRMIX warning, as it starts from neutral atoms. Every run is a single point at a structure that r²SCAN relaxed in our DFT code, in a cell that a learned potential had quenched. A defect's structure is a minimum from a search about one site. It needn't be the lowest there, nor its charge the stable one. The cell has one defect for about 100 O, and a uniform background cancels any charge. Its O are matched to the perfect film's by the least movement, which also names any vacant site, and a distance from the defect is from the nearest of that site and its H. The O K edge is the absorption of X-rays by one O's 1s electron, in the dipole approximation, as the mean of three polarisations. The cell is made self-consistent, without spin, with a whole 1s electron or half of one taken from that O and from the cell, in the meta-GGA r²SCAN or LAK. With that density held, the empty levels are found at four special k-points. A line's energy is its level, plus the cost in total energy of the whole hole in the same functional, plus one constant for each method, which puts crystalline ZnO's highest peak at 537.6 eV, the median of seven published spectra, which span 1.1 eV. Lines are Gaussians, 1 eV wide at half height, and there are no vibrations or excitations of a second electron. Everything is for 528 to 548 eV. The edge is where the cross-section first reaches 0.25 Mb, the mean energy is weighted by it, and a peak is a maximum that stands out by 3% of the highest. An initial-state shift is the depth of r²SCAN's 1s level with no hole, less the mean in the perfect cell. For that, the levels of the half of the atoms that lie furthest from the defect are aligned with the perfect cell's. The O is the hydroxyl's, or at a vacancy the one within 4 Å whose level the vacancy changes most, up or down. It's compared with the O at the same site of the perfect film. A film's spectrum would be the mean over all its O. The initial-state shifts aren't corrected for the charged defect's periodic images or background. In, Ga and Zn count as bonded to O within 2.65, 2.35 and 2.5 Å, and to H within 2.45, 2.2 and 2.25, and H to O within 1.3.", "film's_making": "The film is modelled by 8 cubic, periodic and stoichiometric cells of 168 atoms, with no surface and no hydrogen of their own. A learned potential cooled each from a melt, at 10 K/ps from 1,900 to 700 K, at no pressure. r²SCAN relaxed the cells to zero pressure, though a cube keeps a shear stress of about 1 GPa, and aged them: it put a vacancy (neutral, and +2) or a proton at each O, or a hydride beside each metal atom, relaxed, undid that and relaxed again, and kept any form that was over 0.04 eV lower with no O–O or metal–metal bond. A wider search can still find lower ones. A sputtered or ALD film isn't made so, and its structure may differ.", "known_errors": "At three sites in r²SCAN with a whole hole, a 3×3×3 mesh in place of the four k-points changed the cross-section by 1% on average, and moved the edge and peaks by at most 0.1 eV, though a faint peak can come or go. No larger cell was tried, and no second code has repeated a spectrum.", "lab_check": "Six measured peaks of crystalline β-Ga₂O₃, In₂O₃ and Mg(OH)₂ were compared with our nearest ones. On the scale that we had fixed beforehand, from the highest peaks of ZnO and MgO, r²SCAN's with a whole hole were 1.0 eV off on average, or 30% of the peaks' spacing, which misses our bar of 15%. That matched different peaks of MgO, so after seeing the spectra we set the scale here on ZnO alone. On it the miss is 0.5 eV (15%) with a whole hole in either functional, which is no fresh test. Half a hole does as well on the oxides, but gives no separate first peak in the hydroxide. The heights weren't checked, and we found no measured spectrum of a film like these or of a defect.", "series": "O K edges: oxygen vacancies in amorphous In–Ga–Zn oxide (In:Ga:Zn = 1:3:2)", "cell": {"name": "cell 7, site 116", "atoms_with_no_defect": "In12 Ga36 Zn24 O96", "side_Å": 12.93, "film's_density_g/cm³": 5.48}, "charge": "+2", "metals_about_the_vacant_site_in_the_perfect_film": "In2Zn2", "atoms_within_4_Å_of_the_defect_or_described_below,_by_their_numbers_in_this_cell,_xyz_in_Å": "the vacant site: 0.00 0.00 0.00; In 4: -1.82 0.37 -0.69; O 134: -1.43 -0.56 1.29; In 2: 0.30 0.21 2.19; O 114: 1.58 -1.25 1.39; O 85: -0.74 2.10 -1.39; Zn 63: 1.24 -2.42 -0.39; O 101: 1.69 1.78 1.48; O 74: -2.42 -1.64 -1.10; O 153: 1.86 0.31 -2.55; Zn 57: 3.15 -0.14 0.60; O 107: -0.87 1.98 2.40; O 89: -0.24 -3.26 0.31; O 83: 2.94 -1.82 -0.83; O 98: -3.23 1.49 0.35; Zn 55: 0.08 3.65 -0.31; Ga 18: -1.49 -3.21 -1.02; Ga 17: 0.63 3.05 2.37; Ga 41: -2.68 2.10 2.02; O 159: -0.24 -3.16 -2.39", "O": "atom 153", "is": "the most changed O within 4 Å", "neighbours_(and_how_many_O_each_metal_has)": "Zn at 1.87 Å (4 O), Zn at 1.97 Å (4 O), In at 2.03 Å (5 O)", "from_the_defect_Å": 3.18, "in_the_perfect_film": "Zn at 1.92 Å (4 O), Zn at 2.03 Å (4 O), In at 2.05 Å (4 O)", "moved_from_there_Å": 0.21, "initial-state_shift_in_r²SCAN_eV": -0.44, "of_which_the_change_from_the_perfect_film_eV": -0.53, "absorption_in_the_perfect_film": {"cross-section_in_Mb_at_every_0.5_eV_from_528_eV": {"r²SCAN, whole hole": "0.00 0.00 0.00 0.00 0.01 0.06 0.17 0.31 0.52 0.70 0.78 0.85 0.95 0.94 0.78 0.64 0.64 0.73 0.79 0.86 0.89 0.74 0.54 0.43 0.39 0.37 0.34 0.33 0.34 0.34 0.31 0.30 0.32 0.36 0.37 0.34 0.35 0.37 0.37 0.36 0.36", "r²SCAN, half a hole": "0.00 0.00 0.00 0.00 0.01 0.06 0.17 0.37 0.60 0.71 0.75 0.87 0.98 0.97 0.83 0.76 0.82 0.86 0.89 1.05 1.21 1.03 0.71 0.58 0.55 0.49 0.44 0.43 0.42 0.39 0.37 0.37 0.41 0.42 0.38 0.38 0.40 0.41 0.40 0.38 0.40", "LAK, whole hole": "0.00 0.00 0.00 0.00 0.02 0.09 0.20 0.34 0.58 0.74 0.77 0.84 0.92 0.85 0.70 0.60 0.64 0.75 0.81 0.85 0.83 0.68 0.51 0.41 0.37 0.34 0.32 0.31 0.32 0.33 0.31 0.30 0.32 0.36 0.35 0.34 0.35 0.37 0.37 0.36 0.35"}, "peaks_in_eV_(and_Mb)": {"r²SCAN, whole hole": "534.2 (0.96), 537.8 (0.90), 544.8 (0.37)", "r²SCAN, half a hole": "534.2 (0.99), 538.0 (1.21), 544.3 (0.42)", "LAK, whole hole": "534.0 (0.92), 537.7 (0.86)"}, "edge_eV": {"r²SCAN, whole hole": 531.32, "r²SCAN, half a hole": 531.22, "LAK, whole hole": 531.23}, "mean_energy_eV": {"r²SCAN, whole hole": 538.14, "r²SCAN, half a hole": 538.28, "LAK, whole hole": 538.08}}, "absorption_with_the_defect": {"cross-section_in_Mb_at_every_0.5_eV_from_528_eV": {"r²SCAN, whole hole": "0.00 0.00 0.00 0.00 0.01 0.05 0.17 0.37 0.53 0.58 0.66 0.84 0.93 0.86 0.73 0.65 0.61 0.67 0.73 0.74 0.82 0.78 0.58 0.46 0.42 0.40 0.37 0.37 0.39 0.37 0.36 0.39 0.41 0.38 0.35 0.34 0.37 0.41 0.44 0.46 0.47", "r²SCAN, half a hole": "0.00 0.00 0.00 0.01 0.03 0.09 0.22 0.38 0.50 0.54 0.69 0.85 0.90 0.86 0.83 0.75 0.72 0.77 0.83 0.94 1.09 0.96 0.73 0.64 0.59 0.51 0.47 0.47 0.45 0.43 0.46 0.49 0.47 0.42 0.39 0.41 0.43 0.46 0.49 0.50 0.55", "LAK, whole hole": "0.00 0.00 0.00 0.00 0.01 0.07 0.23 0.43 0.56 0.58 0.69 0.88 0.92 0.77 0.63 0.60 0.62 0.70 0.73 0.72 0.79 0.73 0.53 0.44 0.40 0.38 0.35 0.35 0.38 0.36 0.35 0.37 0.40 0.37 0.34 0.35 0.38 0.42 0.45 0.45 0.46"}, "peaks_in_eV_(and_Mb)": {"r²SCAN, whole hole": "534.0 (0.93), 538.2 (0.84), 542.0 (0.39), 544.0 (0.41)", "r²SCAN, half a hole": "533.9 (0.90), 538.0 (1.09), 543.6 (0.49)", "LAK, whole hole": "533.8 (0.93), 538.1 (0.80), 542.0 (0.38), 544.0 (0.40)"}, "edge_eV": {"r²SCAN, whole hole": 531.2, "r²SCAN, half a hole": 531.11, "LAK, whole hole": 531.05}, "mean_energy_eV": {"r²SCAN, whole hole": 538.5, "r²SCAN, half a hole": 538.67, "LAK, whole hole": 538.42}}, "change_from_the_perfect_film_eV": {"edge": {"r²SCAN, whole hole": -0.11, "r²SCAN, half a hole": -0.11, "LAK, whole hole": -0.19}, "mean energy": {"r²SCAN, whole hole": 0.36, "r²SCAN, half a hole": 0.39, "LAK, whole hole": 0.34}}, "run_times": ["r²SCAN ground state, with core levels and field gradients, in VASP, 2 runs (167 to 168 atoms): 778 to 1,040 s each on 16 vCPUs (Intel Xeon).", "r²SCAN single point with a core hole, and its absorption at that density, in VASP, 2 runs (167 to 168 atoms): 1,695 to 1,908 s each on 16 vCPUs (AMD EPYC, Intel Xeon).", "r²SCAN single point with half a core hole, and its absorption at that density, in VASP, 2 runs (167 to 168 atoms): 2,867 to 3,246 s each on 16 vCPUs (AMD EPYC).", "LAK single point with a core hole, and its absorption at that density, in VASP, 2 runs (167 to 168 atoms): 1,521 to 2,461 s each on 16 vCPUs (AMD EPYC, Intel Xeon).", "LAK ground state, with core levels and field gradients, in VASP, 2 runs (167 to 168 atoms): 529 to 734 s each on 16 vCPUs (AMD EPYC)."]}